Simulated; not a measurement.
{"material": "amorphous Si₀.₇Zn₀.₃O₁.₇ on 4H-SiC", "family": "amorphous insulators on GaN and silicon carbide", "design": {"channel": "4H-SiC", "host": "Si", "guest": "Zn", "share": 0.3, "nitrogen": 0}, "what": "one periodic stack of amorphous Si₀.₇Zn₀.₃O₁.₇ and 4H-SiC(0001), with two interfaces", "formula": "Zn12C120H24O80Si148", "method": "Quenched from the melt with the learned potential PET-MAD, and partly relaxed in r²SCAN with the channel's inner planes held. The barriers use this stack's line-up, HSE06 edges for the channel, and dielectric-dependent PBE0 edges for the vibrating glass. The channel is two mirrored halves, whose backs are capped with hydrogen and face each other across a gap.", "check_against_measurements": {"summary": "Barriers for holes were compared with 18 photoemission values from three groups, mostly of simple oxides on GaN. A change of insulator within one group's values was 0.63 eV off, against 1.03 eV for predicting no change, but among the metal oxides alone it was hardly better than predicting no change. Barriers for electrons failed the same check (1.6 eV off, no better than no change), and oxynitrides, the interface's own dipole and the other properties are unchecked.", "properties": {"barrier for holes": {"bar": "missed, with an error in a change of 0.63 eV, where 0.5 was allowed and predicting no change gives 1.03", "least_change_taken_as_resolved": "0.65 eV"}}, "failed": {"barrier for electrons": "an error in a change of 1.63 eV, against a bar of 0.50 and 1.60 for predicting no change"}}, "known_limit": "Against 12 measured cases on GaN and SiC, ten of this method's conduction edges were within about 0.8 eV, as often high as low. MgO's was about 3 eV too low, and that of an oxide of Al and Ti 1.5 eV too high. So a change in the barrier for electrons between insulators was no better than predicting none.", "caveats": ["By our own rule, a cell is partly crystallised if its cations' strongest Bragg peak is over half a perfect crystal's. Glassy ones have 0.15 to 0.4 of it, and some lie between.", "The hybrid's gaps of these glasses can miss those of real films by about 2 eV either way. Silica's is 9.9 eV against a measured 8.9 (Afanas'ev and Stesmans, 2000), and MgO's barriers on GaN are 2.3 eV for holes and 0.1 for electrons, against a measured 1.2 and 2.8 (Supardan and colleagues, 2019)."], "against_photoemission": "This very pair wasn't compared. In the check's SiO₂ on 4H-SiC, the insulator's conduction edge over the channel's valence edge is 0.13 eV above one group's measured value, and the barrier for holes is 0.88 eV above one group's measured value. This design may miss by another amount.", "quench_ps": 13.8, "partly_crystallised": false, "strongest_bragg_peak_of_the_cations": 0.242, "barriers_ev": {"electrons": 1.266, "holes": 3.198}, "r2scan_gap_at_one_k_point_ev": 2.018, "largest_force_left_ev_angstrom": 0.085, "structure_from_learned_potential": {"lattice_angstrom": [[9.228, 5.328, 0.0], [-9.228, 5.328, 0.0], [0.0, 0.0, 45.79]], "sites_fractional": [["Si", 0.9978, 0.4959, 0.5965], ["Si", 0.1703, 0.8322, 0.5989], ["Si", 0.0028, 0.9995, 0.5983], ["Si", 0.1648, 0.3298, 0.5993], ["Si", 0.3286, 0.663, 0.5971], ["Si", 0.3363, 0.1672, 0.5988], ["Si", 0.4999, 0.5073, 0.5999], ["Si", 0.669, 0.8423, 0.5975], ["Si", 0.5047, 0.0003, 0.5975], ["Si", 0.6665, 0.3292, 0.597], ["Si", 0.8314, 0.6635, 0.6002], ["Si", 0.8342, 0.1715, 0.5969], ["C", 0.1643, 0.6651, 0.5841], ["C", 0.3359, 0.9998, 0.5851], ["C", 0.169, 0.1659, 0.585], ["C", 0.3314, 0.4982, 0.5851], ["C", 0.498, 0.8309, 0.5844], ["C", 0.5018, 0.3378, 0.586], ["C", 0.6693, 0.6717, 0.586], ["C", 0.8376, 0.0042, 0.5845], ["C", 0.6661, 0.1651, 0.5827], ["C", 0.8315, 0.4995, 0.5846], ["C", 0.0004, 0.8298, 0.5862], ["C", 0.0026, 0.3333, 0.5835], ["Si", 0.1661, 0.6664, 0.5431], ["Si", 0.3336, 1.0, 0.5437], ["Si", 0.167, 0.1666, 0.5437], ["Si", 0.3328, 0.4993, 0.5437], ["Si", 0.4996, 0.8328, 0.5431], ["Si", 0.5001, 0.3344, 0.544], ["Si", 0.6673, 0.6675, 0.544], ["Si", 0.8344, 0.0009, 0.5433], ["Si", 0.6663, 0.1663, 0.5425], ["Si", 0.8328, 0.5003, 0.5434], ["Si", 0.9999, 0.8322, 0.5441], ["Si", 0.0008, 0.3332, 0.543], ["C", 0.1667, 0.5, 0.5299], ["C", 0.3333, 0.8333, 0.5299], ["C", 0.1667, 1.0, 0.5299], ["C", 0.3333, 0.3333, 0.5299], ["C", 0.5, 0.6667, 0.5299], ["C", 0.5, 0.1667, 0.5299], ["C", 0.6667, 0.5, 0.5299], ["C", 0.8333, 0.8333, 0.5299], ["C", 0.6667, 1.0, 0.5299], ["C", 0.8333, 0.3333, 0.5299], ["C", 0.0, 0.6667, 0.5299], ["C", 0.0, 0.1667, 0.5299], ["Si", 0.1667, 0.5, 0.4885], ["Si", 0.3333, 0.8333, 0.4885], ["Si", 0.1667, 1.0, 0.4885], ["Si", 0.3333, 0.3333, 0.4885], ["Si", 0.5, 0.6667, 0.4885], ["Si", 0.5, 0.1667, 0.4885], ["Si", 0.6667, 0.5, 0.4885], ["Si", 0.8333, 0.8333, 0.4885], ["Si", 0.6667, 1.0, 0.4885], ["Si", 0.8333, 0.3333, 0.4885], ["Si", 0.0, 0.6667, 0.4885], ["Si", 0.0, 0.1667, 0.4885], ["C", 0.1667, 0.6667, 0.4747], ["C", 0.3333, 0.0, 0.4747], ["C", 0.1667, 0.1667, 0.4747], ["C", 0.3333, 0.5, 0.4747], ["C", 0.5, 0.8333, 0.4747], ["C", 0.5, 0.3333, 0.4747], ["C", 0.6667, 0.6667, 0.4747], ["C", 0.8333, 0.0, 0.4747], ["C", 0.6667, 0.1667, 0.4747], ["C", 0.8333, 0.5, 0.4747], ["C", 0.0, 0.8333, 0.4747], ["C", 0.0, 0.3333, 0.4747], ["Si", 0.1667, 0.6667, 0.4335], ["Si", 0.3333, 0.0, 0.4335], ["Si", 0.1667, 0.1667, 0.4335], ["Si", 0.3333, 0.5, 0.4335], ["Si", 0.5, 0.8333, 0.4335], ["Si", 0.5, 0.3333, 0.4335], ["Si", 0.6667, 0.6667, 0.4335], ["Si", 0.8333, 0.0, 0.4335], ["Si", 0.6667, 0.1667, 0.4335], ["Si", 0.8333, 0.5, 0.4335], ["Si", 0.0, 0.8333, 0.4335], ["Si", 0.0, 0.3333, 0.4335], ["C", 1.0, 0.5, 0.4199], ["C", 0.1667, 0.8333, 0.4199], ["C", 0.0, 0.0, 0.4199], ["C", 0.1667, 0.3333, 0.4199], ["C", 0.3333, 0.6667, 0.4199], ["C", 0.3333, 0.1667, 0.4199], ["C", 0.5, 0.5, 0.4199], ["C", 0.6667, 0.8333, 0.4199], ["C", 0.5, 1.0, 0.4199], ["C", 0.6667, 0.3333, 0.4199], ["C", 0.8333, 0.6667, 0.4199], ["C", 0.8333, 0.1667, 0.4199], ["Si", 1.0, 0.5, 0.3785], ["Si", 0.1667, 0.8333, 0.3785], ["Si", 0.0, 0.0, 0.3785], ["Si", 0.1667, 0.3333, 0.3785], ["Si", 0.3333, 0.6667, 0.3785], ["Si", 0.3333, 0.1667, 0.3785], ["Si", 0.5, 0.5, 0.3785], ["Si", 0.6667, 0.8333, 0.3785], ["Si", 0.5, 1.0, 0.3785], ["Si", 0.6667, 0.3333, 0.3785], ["Si", 0.8333, 0.6667, 0.3785], ["Si", 0.8333, 0.1667, 0.3785], ["C", 0.1667, 0.6667, 0.3648], ["C", 0.3333, 0.0, 0.3648], ["C", 0.1667, 0.1667, 0.3648], ["C", 0.3333, 0.5, 0.3648], ["C", 0.5, 0.8333, 0.3648], ["C", 0.5, 0.3333, 0.3648], ["C", 0.6667, 0.6667, 0.3648], ["C", 0.8333, 0.0, 0.3648], ["C", 0.6667, 0.1667, 0.3648], ["C", 0.8333, 0.5, 0.3648], ["C", 0.0, 0.8333, 0.3648], ["C", 0.0, 0.3333, 0.3648], ["H", 0.1667, 0.6667, 0.3414], ["H", 0.3333, 0.0, 0.3414], ["H", 0.1667, 0.1667, 0.3414], ["H", 0.3333, 0.5, 0.3414], ["H", 0.5, 0.8333, 0.3414], ["H", 0.5, 0.3333, 0.3414], ["H", 0.6667, 0.6667, 0.3414], ["H", 0.8333, 0.0, 0.3414], ["H", 0.6667, 0.1667, 0.3414], ["H", 0.8333, 0.5, 0.3414], ["H", 0.0, 0.8333, 0.3414], ["H", 0.0, 0.3333, 0.3414], ["Si", 0.0043, 0.5137, 0.9992], ["Si", 0.1701, 0.8402, 0.0015], ["Si", 0.0003, 0.0055, 0.9991], ["Si", 0.1736, 0.346, 0.9977], ["Si", 0.3378, 0.6686, 0.9992], ["Si", 0.3379, 0.1735, 0.0016], ["Si", 0.5044, 0.5031, 0.0003], ["Si", 0.6688, 0.8386, 0.9998], ["Si", 0.5002, 0.0046, 0.0014], ["Si", 0.6691, 0.3377, 0.9998], ["Si", 0.8331, 0.677, 0.998], ["Si", 0.8319, 0.1732, 0.9983], ["C", 0.1723, 0.6734, 0.0138], ["C", 0.335, 0.0057, 0.0156], ["C", 0.168, 0.1738, 0.0118], ["C", 0.3367, 0.5041, 0.0142], ["C", 0.5019, 0.8374, 0.0129], ["C", 0.5037, 0.3364, 0.0146], ["C", 0.6688, 0.6729, 0.014], ["C", 0.8351, 0.0077, 0.0132], ["C", 0.668, 0.1709, 0.014], ["C", 0.8343, 0.5085, 0.0124], ["C", 0.0013, 0.8387, 0.0134], ["C", 0.002, 0.3407, 0.0114], ["Si", 0.1677, 0.6675, 0.0549], ["Si", 0.3337, 0.001, 0.0559], ["Si", 0.1665, 0.1681, 0.0543], ["Si", 0.3336, 0.5005, 0.0549], ["Si", 0.5003, 0.8334, 0.0547], ["Si", 0.5009, 0.3337, 0.0553], ["Si", 0.6673, 0.6678, 0.0548], ["Si", 0.8336, 0.0016, 0.0546], ["Si", 0.667, 0.1674, 0.0551], ["Si", 0.8333, 0.502, 0.0543], ["Si", 0.9996, 0.8339, 0.0547], ["Si", 0.0005, 0.3346, 0.0539], ["C", 0.1667, 0.5, 0.0686], ["C", 0.3333, 0.8333, 0.0686], ["C", 0.1667, 1.0, 0.0686], ["C", 0.3333, 0.3333, 0.0686], ["C", 0.5, 0.6667, 0.0686], ["C", 0.5, 0.1667, 0.0686], ["C", 0.6667, 0.5, 0.0686], ["C", 0.8333, 0.8333, 0.0686], ["C", 0.6667, 1.0, 0.0686], ["C", 0.8333, 0.3333, 0.0686], ["C", 0.0, 0.6667, 0.0686], ["C", 0.0, 0.1667, 0.0686], ["Si", 0.1667, 0.5, 0.11], ["Si", 0.3333, 0.8333, 0.11], ["Si", 0.1667, 1.0, 0.11], ["Si", 0.3333, 0.3333, 0.11], ["Si", 0.5, 0.6667, 0.11], ["Si", 0.5, 0.1667, 0.11], ["Si", 0.6667, 0.5, 0.11], ["Si", 0.8333, 0.8333, 0.11], ["Si", 0.6667, 1.0, 0.11], ["Si", 0.8333, 0.3333, 0.11], ["Si", 0.0, 0.6667, 0.11], ["Si", 0.0, 0.1667, 0.11], ["C", 0.1667, 0.6667, 0.1237], ["C", 0.3333, 0.0, 0.1237], ["C", 0.1667, 0.1667, 0.1237], ["C", 0.3333, 0.5, 0.1237], ["C", 0.5, 0.8333, 0.1237], ["C", 0.5, 0.3333, 0.1237], ["C", 0.6667, 0.6667, 0.1237], ["C", 0.8333, 0.0, 0.1237], ["C", 0.6667, 0.1667, 0.1237], ["C", 0.8333, 0.5, 0.1237], ["C", 0.0, 0.8333, 0.1237], ["C", 0.0, 0.3333, 0.1237], ["Si", 0.1667, 0.6667, 0.165], ["Si", 0.3333, 0.0, 0.165], ["Si", 0.1667, 0.1667, 0.165], ["Si", 0.3333, 0.5, 0.165], ["Si", 0.5, 0.8333, 0.165], ["Si", 0.5, 0.3333, 0.165], ["Si", 0.6667, 0.6667, 0.165], ["Si", 0.8333, 0.0, 0.165], ["Si", 0.6667, 0.1667, 0.165], ["Si", 0.8333, 0.5, 0.165], ["Si", 0.0, 0.8333, 0.165], ["Si", 0.0, 0.3333, 0.165], ["C", 1.0, 0.5, 0.1786], ["C", 0.1667, 0.8333, 0.1786], ["C", 0.0, 0.0, 0.1786], ["C", 0.1667, 0.3333, 0.1786], ["C", 0.3333, 0.6667, 0.1786], ["C", 0.3333, 0.1667, 0.1786], ["C", 0.5, 0.5, 0.1786], ["C", 0.6667, 0.8333, 0.1786], ["C", 0.5, 1.0, 0.1786], ["C", 0.6667, 0.3333, 0.1786], ["C", 0.8333, 0.6667, 0.1786], ["C", 0.8333, 0.1667, 0.1786], ["Si", 1.0, 0.5, 0.2199], ["Si", 0.1667, 0.8333, 0.2199], ["Si", 0.0, 0.0, 0.2199], ["Si", 0.1667, 0.3333, 0.2199], ["Si", 0.3333, 0.6667, 0.2199], ["Si", 0.3333, 0.1667, 0.2199], ["Si", 0.5, 0.5, 0.2199], ["Si", 0.6667, 0.8333, 0.2199], ["Si", 0.5, 1.0, 0.2199], ["Si", 0.6667, 0.3333, 0.2199], ["Si", 0.8333, 0.6667, 0.2199], ["Si", 0.8333, 0.1667, 0.2199], ["C", 0.1667, 0.6667, 0.2337], ["C", 0.3333, 0.0, 0.2337], ["C", 0.1667, 0.1667, 0.2337], ["C", 0.3333, 0.5, 0.2337], ["C", 0.5, 0.8333, 0.2337], ["C", 0.5, 0.3333, 0.2337], ["C", 0.6667, 0.6667, 0.2337], ["C", 0.8333, 0.0, 0.2337], ["C", 0.6667, 0.1667, 0.2337], ["C", 0.8333, 0.5, 0.2337], ["C", 0.0, 0.8333, 0.2337], ["C", 0.0, 0.3333, 0.2337], ["H", 0.1667, 0.6667, 0.2571], ["H", 0.3333, 0.0, 0.2571], ["H", 0.1667, 0.1667, 0.2571], ["H", 0.3333, 0.5, 0.2571], ["H", 0.5, 0.8333, 0.2571], ["H", 0.5, 0.3333, 0.2571], ["H", 0.6667, 0.6667, 0.2571], ["H", 0.8333, 0.0, 0.2571], ["H", 0.6667, 0.1667, 0.2571], ["H", 0.8333, 0.5, 0.2571], ["H", 0.0, 0.8333, 0.2571], ["H", 0.0, 0.3333, 0.2571], ["O", 0.1921, 0.3714, 0.9621], ["Si", 0.336, 0.0077, 0.9541], ["O", 0.6252, 0.8196, 0.7568], ["O", 0.1982, 0.832, 0.7695], ["O", 0.4994, 0.5358, 0.6347], ["O", 0.8163, 0.1577, 0.7267], ["O", 0.8664, 0.2472, 0.7807], ["O", 0.6871, 0.846, 0.964], ["O", 0.7452, 0.376, 0.8097], ["O", 0.4381, 0.4601, 0.8414], ["O", 0.175, 0.9752, 0.8727], ["O", 0.3902, 0.51, 0.9186], ["Zn", 0.4227, 0.4395, 0.8822], ["Si", 0.8308, 0.8536, 0.9495], ["Zn", 0.1187, 0.5073, 0.753], ["O", 0.1309, 0.5872, 0.7963], ["O", 0.243, 0.6022, 0.8495], ["O", 0.563, 0.3771, 0.9025], ["Si", 0.8449, 0.3419, 0.6502], ["Si", 0.6003, 0.2591, 0.8899], ["O", 0.6611, 0.1043, 0.8212], ["Si", 0.333, 0.7763, 0.8519], ["O", 0.3419, 0.1644, 0.6342], ["Zn", 0.8395, 0.8947, 0.6588], ["O", 0.4797, 0.0059, 0.9656], ["O", 0.7421, 0.9868, 0.8669], ["Si", 0.8337, 0.4355, 0.841], ["Si", 0.2826, 0.9068, 0.7394], ["Si", 0.7896, 0.5768, 0.6701], ["O", 0.8124, 0.7553, 0.7845], ["Zn", 0.6024, 0.1137, 0.7276], ["O", 0.7321, 0.3401, 0.8669], ["Si", 0.2455, 0.7644, 0.7957], ["O", 0.4325, 0.8914, 0.7368], ["O", 0.3119, 0.6615, 0.6331], ["O", 0.4438, 0.3444, 0.7334], ["O", 0.0084, 0.5565, 0.7295], ["O", 0.0144, 0.5495, 0.9648], ["O", 0.5113, 0.1795, 0.6981], ["Zn", 0.3144, 0.4016, 0.7511], ["O", 0.6759, 0.0422, 0.6805], ["O", 0.2534, 0.1692, 0.6923], ["O", 0.5776, 0.7581, 0.6754], ["O", 0.1623, 0.5354, 0.9205], ["Si", 0.7526, 0.2652, 0.9418], ["O", 0.6352, 0.5519, 0.6813], ["O", 0.0168, 0.6733, 0.9123], ["O", 0.1855, 0.3881, 0.8132], ["O", 0.1357, 0.6277, 0.6773], ["O", 0.8295, 0.1952, 0.6318], ["Si", 0.3241, 0.992, 0.8863], ["Si", 0.4547, 0.766, 0.7561], ["O", 0.676, 0.8826, 0.6328], ["Si", 0.0204, 0.5456, 0.9291], ["O", 0.4011, 0.8508, 0.6736], ["O", 0.8954, 0.6073, 0.8428], ["Si", 0.2784, 0.5186, 0.9405], ["Si", 0.6594, 0.9644, 0.8362], ["O", 0.9262, 0.0448, 0.6868], ["O", 0.1873, 0.8226, 0.6349], ["O", 0.8967, 0.0244, 0.764], ["Zn", 0.1672, 0.1529, 0.6565], ["Si", 0.3806, 0.2, 0.7134], ["O", 0.8251, 0.8765, 0.9145], ["Si", 0.5659, 0.8991, 0.66], ["O", 0.8349, 0.7105, 0.9623], ["Si", 0.172, 0.1309, 0.8715], ["O", 0.6772, 0.3123, 0.6326], ["Si", 0.1297, 0.4899, 0.826], ["Si", 0.0517, 0.669, 0.7039], ["O", 0.677, 0.3294, 0.9641], ["Si", 0.2574, 0.7473, 0.6552], ["Zn", 0.8297, 0.7255, 0.8236], ["O", 0.0906, 0.3095, 0.7478], ["O", 0.4675, 0.1247, 0.8716], ["Zn", 0.1606, 0.4321, 0.6688], ["O", 0.346, 0.1611, 0.9653], ["O", 0.5219, 0.0013, 0.6334], ["O", 0.8197, 0.6542, 0.6368], ["O", 0.3481, 0.4939, 0.6837], ["O", 0.8129, 0.1801, 0.9624], ["O", 0.9781, 0.9918, 0.9633], ["O", 0.1913, 0.8662, 0.966], ["Si", 0.7671, 0.8744, 0.779], ["O", 0.3421, 0.6562, 0.9637], ["O", 0.926, 0.6962, 0.6894], ["Zn", 0.4965, 0.1601, 0.656], ["O", 0.0061, 0.0868, 0.878], ["O", 0.2152, 0.1853, 0.8376], ["O", 0.3276, 0.0182, 0.9202], ["O", 0.4042, 0.7874, 0.7882], ["O", 0.7304, 0.9124, 0.8111], ["O", 0.9809, 0.4766, 0.632], ["Zn", 0.4424, 0.3584, 0.9357], ["Si", 0.3089, 0.3429, 0.822], ["O", 0.3178, 0.8382, 0.8823], ["O", 0.1783, 0.8335, 0.7121], ["O", 0.0073, 0.9944, 0.6338], ["O", 0.1583, 0.3168, 0.6348], ["O", 0.2781, 0.2424, 0.8946], ["O", 0.6044, 0.1903, 0.7683], ["O", 0.2563, 0.8314, 0.8273], ["O", 0.3327, 0.0763, 0.7405], ["O", 0.637, 0.1764, 0.916], ["O", 0.5137, 0.4931, 0.9662], ["Si", 0.8533, 0.9405, 0.8811], ["O", 0.933, 0.2992, 0.6778], ["Zn", 0.9577, 0.7272, 0.8803], ["Si", 0.927, 0.1842, 0.7557], ["Si", 0.505, 0.5813, 0.6697], ["O", 0.8052, 0.435, 0.6742], ["O", 0.9691, 0.4049, 0.8386], ["O", 0.8801, 0.3886, 0.9223], ["Zn", 0.4794, 0.269, 0.7718], ["Si", 0.718, 0.2252, 0.7956], ["O", 0.3407, 0.6013, 0.7463], ["Si", 0.8464, 0.1337, 0.6918], ["O", 0.4979, 0.8374, 0.8431], ["O", 0.8525, 0.8111, 0.862], ["O", 0.3608, 0.3296, 0.7888]]}, "structure_after_r2scan": {"lattice_angstrom": [[9.228, 5.328, 0.0], [-9.228, 5.328, 0.0], [0.0, 0.0, 45.79]], "sites_fractional": [["Si", 0.9955, 0.4917, 0.5969], ["Si", 0.1676, 0.8283, 0.5992], ["Si", 0.0016, 0.9966, 0.5984], ["Si", 0.1629, 0.3263, 0.5993], ["Si", 0.3267, 0.6595, 0.5972], ["Si", 0.3348, 0.1641, 0.599], ["Si", 0.4977, 0.5029, 0.5999], ["Si", 0.6665, 0.8377, 0.5978], ["Si", 0.5024, 0.9958, 0.5975], ["Si", 0.6644, 0.3253, 0.5973], ["Si", 0.8292, 0.6597, 0.6003], ["Si", 0.8319, 0.1671, 0.5971], ["C", 0.1621, 0.6615, 0.5844], ["C", 0.3338, 0.9963, 0.5854], ["C", 0.1677, 0.1631, 0.585], ["C", 0.3297, 0.4951, 0.5851], ["C", 0.4962, 0.8272, 0.5844], ["C", 0.5004, 0.3346, 0.5861], ["C", 0.6673, 0.668, 0.5862], ["C", 0.8353, 0.0002, 0.5848], ["C", 0.664, 0.1615, 0.5829], ["C", 0.8299, 0.4962, 0.585], ["C", 0.9984, 0.8265, 0.5863], ["C", 0.0005, 0.3299, 0.5836], ["Si", 0.1655, 0.6657, 0.5432], ["Si", 0.3333, 0.9994, 0.5438], ["Si", 0.1669, 0.1663, 0.5437], ["Si", 0.3324, 0.4987, 0.5437], ["Si", 0.4993, 0.8322, 0.5432], ["Si", 0.5, 0.3339, 0.544], ["Si", 0.667, 0.667, 0.5441], ["Si", 0.8341, 0.0005, 0.5434], ["Si", 0.666, 0.1657, 0.5427], ["Si", 0.8326, 0.4998, 0.5435], ["Si", 0.9996, 0.8316, 0.5441], ["Si", 0.0005, 0.3327, 0.5431], ["C", 0.1667, 0.5, 0.5299], ["C", 0.3333, 0.8333, 0.5299], ["C", 0.1667, 1.0, 0.5299], ["C", 0.3333, 0.3333, 0.5299], ["C", 0.5, 0.6667, 0.5299], ["C", 0.5, 0.1667, 0.5299], ["C", 0.6667, 0.5, 0.5299], ["C", 0.8333, 0.8333, 0.5299], ["C", 0.6667, 1.0, 0.5299], ["C", 0.8333, 0.3333, 0.5299], ["C", 0.0, 0.6667, 0.5299], ["C", 0.0, 0.1667, 0.5299], ["Si", 0.1667, 0.5, 0.4885], ["Si", 0.3333, 0.8333, 0.4885], ["Si", 0.1667, 1.0, 0.4885], ["Si", 0.3333, 0.3333, 0.4885], ["Si", 0.5, 0.6667, 0.4885], ["Si", 0.5, 0.1667, 0.4885], ["Si", 0.6667, 0.5, 0.4885], ["Si", 0.8333, 0.8333, 0.4885], ["Si", 0.6667, 1.0, 0.4885], ["Si", 0.8333, 0.3333, 0.4885], ["Si", 0.0, 0.6667, 0.4885], ["Si", 0.0, 0.1667, 0.4885], ["C", 0.1667, 0.6667, 0.4747], ["C", 0.3333, 0.0, 0.4747], ["C", 0.1667, 0.1667, 0.4747], ["C", 0.3333, 0.5, 0.4747], ["C", 0.5, 0.8333, 0.4747], ["C", 0.5, 0.3333, 0.4747], ["C", 0.6667, 0.6667, 0.4747], ["C", 0.8333, 0.0, 0.4747], ["C", 0.6667, 0.1667, 0.4747], ["C", 0.8333, 0.5, 0.4747], ["C", 0.0, 0.8333, 0.4747], ["C", 0.0, 0.3333, 0.4747], ["Si", 0.1667, 0.6667, 0.4335], ["Si", 0.3333, 0.0, 0.4335], ["Si", 0.1667, 0.1667, 0.4335], ["Si", 0.3333, 0.5, 0.4335], ["Si", 0.5, 0.8333, 0.4335], ["Si", 0.5, 0.3333, 0.4335], ["Si", 0.6667, 0.6667, 0.4335], ["Si", 0.8333, 0.0, 0.4335], ["Si", 0.6667, 0.1667, 0.4335], ["Si", 0.8333, 0.5, 0.4335], ["Si", 0.0, 0.8333, 0.4335], ["Si", 0.0, 0.3333, 0.4335], ["C", 1.0, 0.5, 0.4199], ["C", 0.1667, 0.8333, 0.4199], ["C", 0.0, 0.0, 0.4199], ["C", 0.1667, 0.3333, 0.4199], ["C", 0.3333, 0.6667, 0.4199], ["C", 0.3333, 0.1667, 0.4199], ["C", 0.5, 0.5, 0.4199], ["C", 0.6667, 0.8333, 0.4199], ["C", 0.5, 1.0, 0.4199], ["C", 0.6667, 0.3333, 0.4199], ["C", 0.8333, 0.6667, 0.4199], ["C", 0.8333, 0.1667, 0.4199], ["Si", 1.0, 0.5, 0.3785], ["Si", 0.1667, 0.8333, 0.3785], ["Si", 0.0, 0.0, 0.3785], ["Si", 0.1667, 0.3333, 0.3785], ["Si", 0.3333, 0.6667, 0.3785], ["Si", 0.3333, 0.1667, 0.3785], ["Si", 0.5, 0.5, 0.3785], ["Si", 0.6667, 0.8333, 0.3785], ["Si", 0.5, 1.0, 0.3785], ["Si", 0.6667, 0.3333, 0.3785], ["Si", 0.8333, 0.6667, 0.3785], ["Si", 0.8333, 0.1667, 0.3785], ["C", 0.1667, 0.6667, 0.3648], ["C", 0.3333, 0.0, 0.3648], ["C", 0.1667, 0.1667, 0.3648], ["C", 0.3333, 0.5, 0.3648], ["C", 0.5, 0.8333, 0.3648], ["C", 0.5, 0.3333, 0.3648], ["C", 0.6667, 0.6667, 0.3648], ["C", 0.8333, 0.0, 0.3648], ["C", 0.6667, 0.1667, 0.3648], ["C", 0.8333, 0.5, 0.3648], ["C", 0.0, 0.8333, 0.3648], ["C", 0.0, 0.3333, 0.3648], ["H", 0.1667, 0.6667, 0.3414], ["H", 0.3333, 0.0, 0.3414], ["H", 0.1667, 0.1667, 0.3414], ["H", 0.3333, 0.5, 0.3414], ["H", 0.5, 0.8333, 0.3414], ["H", 0.5, 0.3333, 0.3414], ["H", 0.6667, 0.6667, 0.3414], ["H", 0.8333, 0.0, 0.3414], ["H", 0.6667, 0.1667, 0.3414], ["H", 0.8333, 0.5, 0.3414], ["H", 0.0, 0.8333, 0.3414], ["H", 0.0, 0.3333, 0.3414], ["Si", 0.0017, 0.5082, 0.9996], ["Si", 0.167, 0.8362, 0.0019], ["Si", 0.9984, 0.0019, 0.9995], ["Si", 0.1708, 0.3406, 0.9987], ["Si", 0.3351, 0.6637, 0.9991], ["Si", 0.3354, 0.1694, 0.0015], ["Si", 0.5038, 0.502, 0.0011], ["Si", 0.6677, 0.8356, 0.0], ["Si", 0.4968, 0.0003, 0.0013], ["Si", 0.667, 0.3337, 0.0], ["Si", 0.8318, 0.6733, 0.9988], ["Si", 0.8292, 0.1687, 0.9991], ["C", 0.17, 0.6694, 0.0136], ["C", 0.3329, 0.0024, 0.0157], ["C", 0.1664, 0.1699, 0.0121], ["C", 0.3351, 0.5009, 0.0144], ["C", 0.4998, 0.8337, 0.0126], ["C", 0.5018, 0.3336, 0.0143], ["C", 0.6678, 0.6708, 0.0144], ["C", 0.8336, 0.0047, 0.0135], ["C", 0.665, 0.167, 0.0141], ["C", 0.8324, 0.5045, 0.0124], ["C", 0.9995, 0.8356, 0.0138], ["C", 0.9997, 0.3367, 0.0118], ["Si", 0.1675, 0.6668, 0.0548], ["Si", 0.3334, 0.0006, 0.0558], ["Si", 0.1663, 0.1672, 0.0544], ["Si", 0.3335, 0.5001, 0.055], ["Si", 0.4999, 0.8328, 0.0546], ["Si", 0.5005, 0.333, 0.0552], ["Si", 0.6671, 0.6675, 0.055], ["Si", 0.8333, 0.001, 0.0547], ["Si", 0.6662, 0.1666, 0.0551], ["Si", 0.8329, 0.5012, 0.0544], ["Si", 0.9993, 0.8334, 0.0549], ["Si", 1.0, 0.3339, 0.0541], ["C", 0.1667, 0.5, 0.0686], ["C", 0.3333, 0.8333, 0.0686], ["C", 0.1667, 1.0, 0.0686], ["C", 0.3333, 0.3333, 0.0686], ["C", 0.5, 0.6667, 0.0686], ["C", 0.5, 0.1667, 0.0686], ["C", 0.6667, 0.5, 0.0686], ["C", 0.8333, 0.8333, 0.0686], ["C", 0.6667, 1.0, 0.0686], ["C", 0.8333, 0.3333, 0.0686], ["C", 0.0, 0.6667, 0.0686], ["C", 0.0, 0.1667, 0.0686], ["Si", 0.1667, 0.5, 0.11], ["Si", 0.3333, 0.8333, 0.11], ["Si", 0.1667, 1.0, 0.11], ["Si", 0.3333, 0.3333, 0.11], ["Si", 0.5, 0.6667, 0.11], ["Si", 0.5, 0.1667, 0.11], ["Si", 0.6667, 0.5, 0.11], ["Si", 0.8333, 0.8333, 0.11], ["Si", 0.6667, 1.0, 0.11], ["Si", 0.8333, 0.3333, 0.11], ["Si", 0.0, 0.6667, 0.11], ["Si", 0.0, 0.1667, 0.11], ["C", 0.1667, 0.6667, 0.1237], ["C", 0.3333, 0.0, 0.1237], ["C", 0.1667, 0.1667, 0.1237], ["C", 0.3333, 0.5, 0.1237], ["C", 0.5, 0.8333, 0.1237], ["C", 0.5, 0.3333, 0.1237], ["C", 0.6667, 0.6667, 0.1237], ["C", 0.8333, 0.0, 0.1237], ["C", 0.6667, 0.1667, 0.1237], ["C", 0.8333, 0.5, 0.1237], ["C", 0.0, 0.8333, 0.1237], ["C", 0.0, 0.3333, 0.1237], ["Si", 0.1667, 0.6667, 0.165], ["Si", 0.3333, 0.0, 0.165], ["Si", 0.1667, 0.1667, 0.165], ["Si", 0.3333, 0.5, 0.165], ["Si", 0.5, 0.8333, 0.165], ["Si", 0.5, 0.3333, 0.165], ["Si", 0.6667, 0.6667, 0.165], ["Si", 0.8333, 0.0, 0.165], ["Si", 0.6667, 0.1667, 0.165], ["Si", 0.8333, 0.5, 0.165], ["Si", 0.0, 0.8333, 0.165], ["Si", 0.0, 0.3333, 0.165], ["C", 1.0, 0.5, 0.1786], ["C", 0.1667, 0.8333, 0.1786], ["C", 0.0, 0.0, 0.1786], ["C", 0.1667, 0.3333, 0.1786], ["C", 0.3333, 0.6667, 0.1786], ["C", 0.3333, 0.1667, 0.1786], ["C", 0.5, 0.5, 0.1786], ["C", 0.6667, 0.8333, 0.1786], ["C", 0.5, 1.0, 0.1786], ["C", 0.6667, 0.3333, 0.1786], ["C", 0.8333, 0.6667, 0.1786], ["C", 0.8333, 0.1667, 0.1786], ["Si", 1.0, 0.5, 0.2199], ["Si", 0.1667, 0.8333, 0.2199], ["Si", 0.0, 0.0, 0.2199], ["Si", 0.1667, 0.3333, 0.2199], ["Si", 0.3333, 0.6667, 0.2199], ["Si", 0.3333, 0.1667, 0.2199], ["Si", 0.5, 0.5, 0.2199], ["Si", 0.6667, 0.8333, 0.2199], ["Si", 0.5, 1.0, 0.2199], ["Si", 0.6667, 0.3333, 0.2199], ["Si", 0.8333, 0.6667, 0.2199], ["Si", 0.8333, 0.1667, 0.2199], ["C", 0.1667, 0.6667, 0.2337], ["C", 0.3333, 0.0, 0.2337], ["C", 0.1667, 0.1667, 0.2337], ["C", 0.3333, 0.5, 0.2337], ["C", 0.5, 0.8333, 0.2337], ["C", 0.5, 0.3333, 0.2337], ["C", 0.6667, 0.6667, 0.2337], ["C", 0.8333, 0.0, 0.2337], ["C", 0.6667, 0.1667, 0.2337], ["C", 0.8333, 0.5, 0.2337], ["C", 0.0, 0.8333, 0.2337], ["C", 0.0, 0.3333, 0.2337], ["H", 0.1667, 0.6667, 0.2571], ["H", 0.3333, 0.0, 0.2571], ["H", 0.1667, 0.1667, 0.2571], ["H", 0.3333, 0.5, 0.2571], ["H", 0.5, 0.8333, 0.2571], ["H", 0.5, 0.3333, 0.2571], ["H", 0.6667, 0.6667, 0.2571], ["H", 0.8333, 0.0, 0.2571], ["H", 0.6667, 0.1667, 0.2571], ["H", 0.8333, 0.5, 0.2571], ["H", 0.0, 0.8333, 0.2571], ["H", 0.0, 0.3333, 0.2571], ["O", 0.1872, 0.3608, 0.9631], ["Si", 0.3287, 0.9997, 0.9538], ["O", 0.6049, 0.7828, 0.7569], ["O", 0.1842, 0.8037, 0.7702], ["O", 0.4952, 0.5265, 0.6348], ["O", 0.8039, 0.133, 0.7272], ["O", 0.8396, 0.2021, 0.7821], ["O", 0.6877, 0.8419, 0.9643], ["O", 0.7119, 0.3269, 0.81], ["O", 0.416, 0.4252, 0.8419], ["O", 0.1591, 0.941, 0.8711], ["O", 0.3787, 0.4851, 0.919], ["Zn", 0.3839, 0.3971, 0.8826], ["Si", 0.8306, 0.8479, 0.9498], ["Zn", 0.0993, 0.4736, 0.7523], ["O", 0.1113, 0.5516, 0.7961], ["O", 0.2096, 0.5607, 0.8507], ["O", 0.5361, 0.341, 0.9015], ["Si", 0.8407, 0.3326, 0.6504], ["Si", 0.5788, 0.2243, 0.8902], ["O", 0.6275, 0.0552, 0.8211], ["Si", 0.3058, 0.7351, 0.8529], ["O", 0.3413, 0.1617, 0.6345], ["Zn", 0.8395, 0.8865, 0.6576], ["O", 0.4721, 0.9981, 0.9657], ["O", 0.7093, 0.9414, 0.8674], ["Si", 0.8061, 0.3915, 0.8402], ["Si", 0.2686, 0.8796, 0.7403], ["Si", 0.7833, 0.5664, 0.67], ["O", 0.7904, 0.7164, 0.7851], ["Zn", 0.5863, 0.0826, 0.7266], ["O", 0.7122, 0.3029, 0.8675], ["Si", 0.2266, 0.7291, 0.7959], ["O", 0.416, 0.8605, 0.7374], ["O", 0.3083, 0.6555, 0.6333], ["O", 0.4297, 0.3164, 0.7332], ["O", 0.9975, 0.5319, 0.7286], ["O", 0.0076, 0.5353, 0.9648], ["O", 0.4976, 0.1548, 0.6979], ["Zn", 0.2984, 0.3715, 0.7507], ["O", 0.6661, 0.028, 0.6811], ["O", 0.2355, 0.1396, 0.6928], ["O", 0.561, 0.7429, 0.6756], ["O", 0.1546, 0.5184, 0.9209], ["Si", 0.7429, 0.25, 0.9423], ["O", 0.6298, 0.543, 0.6815], ["O", 0.0029, 0.6513, 0.9121], ["O", 0.1649, 0.3513, 0.8136], ["O", 0.1308, 0.6148, 0.677], ["O", 0.8256, 0.1873, 0.6321], ["Si", 0.3035, 0.9577, 0.8863], ["Si", 0.4354, 0.7321, 0.756], ["O", 0.6714, 0.8725, 0.6334], ["Si", 0.0115, 0.5262, 0.9294], ["O", 0.393, 0.8431, 0.6739], ["O", 0.8639, 0.5624, 0.8424], ["Si", 0.2717, 0.5032, 0.941], ["Si", 0.6286, 0.9169, 0.8363], ["O", 0.915, 0.0274, 0.6873], ["O", 0.1812, 0.8155, 0.6353], ["O", 0.875, 0.9873, 0.7645], ["Zn", 0.1688, 0.1506, 0.6562], ["Si", 0.3653, 0.1717, 0.7132], ["O", 0.825, 0.8658, 0.9146], ["Si", 0.557, 0.8865, 0.6601], ["O", 0.8338, 0.7051, 0.9629], ["Si", 0.147, 0.0889, 0.8666], ["O", 0.6737, 0.3056, 0.633], ["Si", 0.1055, 0.4513, 0.8257], ["Si", 0.0407, 0.6479, 0.7037], ["O", 0.6721, 0.322, 0.964], ["Si", 0.2511, 0.7394, 0.6552], ["Zn", 0.7968, 0.6834, 0.8245], ["O", 0.0717, 0.2757, 0.7499], ["O", 0.4505, 0.0882, 0.872], ["Zn", 0.1578, 0.4282, 0.6681], ["O", 0.343, 0.1547, 0.965], ["O", 0.5173, 0.9915, 0.6335], ["O", 0.8163, 0.6489, 0.6372], ["O", 0.3409, 0.4744, 0.6838], ["O", 0.8059, 0.17, 0.9632], ["O", 0.9761, 0.9866, 0.9637], ["O", 0.1849, 0.8604, 0.9665], ["Si", 0.746, 0.836, 0.7792], ["O", 0.3367, 0.6444, 0.9635], ["O", 0.9185, 0.6819, 0.69], ["Zn", 0.491, 0.1474, 0.6557], ["O", 0.9751, 0.0318, 0.8679], ["O", 0.205, 0.1458, 0.8333], ["O", 0.3114, 0.9968, 0.9198], ["O", 0.3846, 0.7514, 0.7883], ["O", 0.7049, 0.8693, 0.8115], ["O", 0.9771, 0.4683, 0.6325], ["Zn", 0.4686, 0.3686, 0.9376], ["Si", 0.2933, 0.311, 0.821], ["O", 0.2991, 0.804, 0.8831], ["O", 0.1655, 0.8103, 0.7129], ["O", 0.0079, 0.992, 0.6338], ["O", 0.155, 0.3113, 0.6349], ["O", 0.2321, 0.2051, 0.8907], ["O", 0.5785, 0.1469, 0.7681], ["O", 0.2338, 0.7922, 0.8278], ["O", 0.3192, 0.0491, 0.7407], ["O", 0.6235, 0.1554, 0.9175], ["O", 0.5185, 0.5004, 0.9668], ["Si", 0.8269, 0.8988, 0.8797], ["O", 0.9231, 0.2852, 0.6786], ["Zn", 0.9065, 0.663, 0.8813], ["Si", 0.9072, 0.1484, 0.7566], ["Si", 0.4974, 0.5686, 0.6696], ["O", 0.8009, 0.4255, 0.6745], ["O", 0.9423, 0.3631, 0.8372], ["O", 0.8704, 0.3699, 0.9222], ["Zn", 0.4659, 0.2407, 0.7711], ["Si", 0.688, 0.1772, 0.7957], ["O", 0.3203, 0.5679, 0.7461], ["Si", 0.8373, 0.1185, 0.692], ["O", 0.4685, 0.7869, 0.8434], ["O", 0.803, 0.7497, 0.8642], ["O", 0.3539, 0.3101, 0.788]]}, "definitions": "The barrier for holes is the channel's valence edge less the insulator's, and that for electrons is the insulator's conduction edge less the channel's. By our own rule, the glass's valence edge passes over one filled level for every 20 anions, which in oxides usually puts it 0.2 to 0.7 eV under the highest, and with nitrogen can put it further. Its conduction edge passes over up to as many empty levels that are spread over fewer than ten atoms.", "run_times": ["r²SCAN and HSE06 on the channel's crystal (8 atoms): 8 s on 16 vCPUs (Intel Xeon).", "melt, quench and vibrations of the glass with PET-MAD, 6 runs (119 atoms): 2,493 to 3,565 s each on 4 vCPUs (AMD EPYC).", "r²SCAN relaxation of the glass in the DFT code, 6 runs (119 atoms): 314 to 859 s each on 16 vCPUs (AMD EPYC).", "levels of the glass in the DFT code, once with HSE06 and twice with dielectric-dependent PBE0, 6 runs (119 atoms): 268 to 503 s each on 16 vCPUs (AMD EPYC, Intel Xeon).", "melt and quench of the insulator on the channel with PET-MAD, 10 runs (288 atoms): 890 to 1,532 s each on 16 vCPUs (AMD EPYC, Intel Xeon).", "r²SCAN relaxation of the stack in the DFT code, 10 runs (384 atoms): 181 to 526 s each on 16 vCPUs (AMD EPYC, Intel Xeon)."]}